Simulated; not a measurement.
{"formula": "In5Ga5Bi", "space_group": "P-6m2", "property": "orbital make-up of the electronic states", "method": {"name": "r²SCAN, with Löwdin's projections of the states", "program": "our DFT code", "known_error": "In our tests on 61 crystals, our DFT code and VASP agreed within 0.05 eV on a centre and 1 point on a share nine times in ten, but another choice of orbitals often changes a share by 10 to 60% of itself, and typically moves a centre by 0.1 eV, or by 0.3 for an early metal's d and 0.7 for a metal's p."}, "notes": ["Our DFT code projects the states on free atoms' orbitals, made orthogonal by Löwdin's method, and our own script averages over energy, so counts and shares are approximate.", "A shell's centre is the mean energy of the middle 80% of its filled states, over all its element's atoms, and its marks are the means around their 10% and 90% points. Its count includes its share of the bonds, so a formally empty shell has one too.", "Energies are from the Fermi level, and states are counted down to −17 eV. A shell may have gaps between its marks, so its centre is a mean and needn't be a level. Weight in a distant band can pull a mark far out, and the centre too.", "Densities of states are of both spins, and are converged to about 5%, except beside narrow peaks and in dips. Those at the Fermi level are averaged over about 0.1 eV, so beside a steep edge they take in its tail.", "The rest of the states lies in shells that aren't named, such as most elements' outer s, or in no orbital, as between the atoms.", "These states are calculated without spin–orbit coupling, which would split Bi 6p and In 5p."], "values": {"filled_shells": {"In 5s": {"electrons_per_atom": 1.4, "centre_eV": -4.32, "lower_mark_eV": -7.7, "upper_mark_eV": -1.0}, "In 5p": {"electrons_per_atom": 1.5, "centre_eV": null, "lower_mark_eV": null, "upper_mark_eV": -0.7}, "Ga 4s": {"electrons_per_atom": 1.2, "centre_eV": -5.74, "lower_mark_eV": -10.1, "upper_mark_eV": -1.5}, "Ga 4p": {"electrons_per_atom": 2.0, "centre_eV": -4.02, "lower_mark_eV": null, "upper_mark_eV": -0.7}, "Bi 6s": {"electrons_per_atom": 1.8, "centre_eV": -10.72, "lower_mark_eV": -11.5, "upper_mark_eV": -4.8}, "Bi 6p": {"electrons_per_atom": 3.1, "centre_eV": -2.55, "lower_mark_eV": -6.1, "upper_mark_eV": -0.7}}, "states_at_the_fermi_level_per_eV_per_atom": 0.28, "mean_states_per_eV_per_atom_in_ranges_from_the_fermi_level": {"−1.5 to 0 eV": 0.41, "−0.3 to 0 eV": 0.36, "0 to 0.3 eV": 0.4, "0 to 1.5 eV": 0.44}, "shares_at_the_fermi_level_percent": {"Ga 4p": 35, "In 5p": 27, "In 5s": 14, "Ga 4s": 10, "Bi 6p": 10, "Bi 6s": 1, "the rest": 2}, "states_at_the_fermi_level_per_eV_per_atom_of_its_element": {"In 5s": 0.083, "In 5p": 0.17, "Ga 4s": 0.063, "Ga 4p": 0.21, "Bi 6s": 0.036, "Bi 6p": 0.3}}, "structure": {"cell": {"a": 5.745, "c": 9.286}, "sites": [["In", "1a", 0, 0, 0], ["In", "2h", "1/3", "2/3", 0.336], ["In", "2i", "2/3", "1/3", 0.1809], ["Ga", "2g", 0, 0, 0.2932], ["Ga", "3k", 0.8209, 0.1791, 0.5], ["Bi", "1c", "1/3", "2/3", 0]], "relaxed_in": "r²SCAN", "starting_structure": "a calculated one from the Alexandria database"}, "ground_state": {"method": "r²SCAN", "program": "our DFT code", "energy_above_hull_meV_per_atom": 104, "magnetic_order": "none"}, "notes_on_the_results": {"notes": ["Part of In 5p lies far down, among the s bands, which pull its lower mark down to −9.5 eV, and can pull its centre too, which comes out at −3.73 eV, so neither is given as a value.", "Part of Ga 4p lies far down, among the s bands, which pull its lower mark down to −8.7 eV, so that isn't given as a value.", "Within 1.5 eV of the Fermi level the density of states, per eV and atom and averaged over about 0.1 eV, is highest (0.54) at +1.40 eV. Within 1.5 eV of the Fermi level it is lowest (0.28) at the Fermi level."]}, "run_times": {"this_property": ["Our DFT code, r²SCAN single point with density of states (11 atoms, 196 k-points, 1,183-point k-mesh for the density of states): 28 s on 16 vCPUs (AMD EPYC)."]}}